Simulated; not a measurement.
{"formula": "Sr2MgPt3Sb4", "space_group": "P-4m2", "property": "optical response and colour of a metal", "method": {"name": "r²SCAN", "program": "dft", "known_error": "In our tests on 21 metals, its reflectance near 633 nm missed the measured one by 4 percentage points in the median, but by 19 to 28 in copper, TiN and AuAl₂, and in an earlier test by 38 in VN."}, "notes": ["The spectrum is that of independent particles, without local fields or spin–orbit coupling. The free electrons' damping isn't calculated, but taken as 0.1 eV. The transitions between bands are smeared by 0.1 eV, and their lifetimes, which would smooth peaks and dips, are left out.", "A reflectance is a flat surface's at normal incidence, and the colour is that of its mirror reflection in daylight. They and ε are means over polarisations. The film is free-standing and has that mean ε, and the sunlight is AM1.5G. The sphere is far smaller than the wavelength, and a value for a range is a mean over photon energy. The dip is the lowest clear local minimum from 390 to 750 nm, and its place is only rough.", "The lowest plasmon is taken as the first energy at which ε₁ rises through zero with an ε₂ under 2, or under 5 if that zero is sharp. The strongest peak of energy loss can lie far higher. Over 8 eV ε₁ often grazes zero, so the plasmon can be many eV wide, and another zero could have counted. Its energy hasn't been tested against measurement."], "structure": {"cell": {"a": 4.637, "c": 11.201}, "sites": [["Sr", "2g", 0, 0.5, 0.2544], ["Mg", "1a", 0, 0, 0], ["Pt", "1b", 0.5, 0.5, 0], ["Pt", "2g", 0, 0.5, 0.6215], ["Sb", "1c", 0.5, 0.5, 0.5], ["Sb", "1d", 0, 0, 0.5], ["Sb", "2g", 0, 0.5, 0.8588]], "relaxed_in": "r²SCAN", "starting_structure": "a calculated one from the Alexandria database"}, "values": {"unscreened_plasma_energy_of_free_electrons_eV": 3.75, "least_unscreened_plasma_energy_over_polarisations_eV": 2.66, "polarisation_of_plasmon_and_onset": "across c", "lowest_plasmon_eV": 13.75, "interband_onset_eV": null, "reflectance_percent": {"450 nm": 36, "550 nm": 36, "633 nm": 37, "650 nm": 38}, "permittivity_at_633_nm": {"ε1": 1.9, "ε2": 8.1}, "dip_in_reflectance": {"wavelength_nm": 590, "reflectance_percent": 35}, "interband_ε2": {"0.5 eV": 56, "0.75 eV": 34, "1 eV": 23, "1.25 eV": 17, "1.5 eV": 12, "2 eV": 7.9, "3 eV": 10, "5 eV": 7.6}, "colour_CIELAB": {"L*": 67, "a*": 0, "b*": -1, "C*": 1}, "sunlight_absorbed_by_an_opaque_piece_percent": 49, "daylight_through_a_10_nm_film_percent": 43, "width_of_hyperbolic_range_eV": 0.0, "absorption_of_a_small_sphere_in_water_um2_per_um3": {"400 to 700 nm": 18, "700 to 1350 nm": 9.9}, "mean_interband_ε2_from_800_to_2500_nm": 26}, "ground_state": {"method": "r²SCAN", "program": "dft", "energy_above_hull_meV_per_atom": 73, "magnetic_order": "none"}, "notes_on_the_results": {"notes": ["The free electrons' plasma energy is 3.75 eV (4.2 across c and 2.7 along c). The plasmon is given for light polarised across c, where the crystal conducts best. That polarisation's ε₁ first rises through zero at 1.98 eV, but with an ε₂ of 7.8 that is too damped to count as a plasmon. The lowest zero that is sharp, or has little loss, is the plasmon at 13.75 eV.", "Up to 8 eV, the mean ε₂ of the transitions between bands has a local peak of 12 at 3.4 eV. For light polarised across c, the ε₂ of the transitions between bands is already over 1 at 0.3 eV, the lowest energy that is looked at, so no onset is given. A clear window, in which it stays under 1 just above the plasmon, is looked for only where the plasmon lies under 5 eV.", "At 633 nm, by axis, ε is −0.25 + 7.9i across c and 6.1 + 8.4i along c. Depending on the polarisation, it reflects 39% across c and 33% along c, a contrast of 6 points.", "Between 0.5 and 5 eV, a small sphere of it in water absorbs with its most prominent peak at 1.74 eV, where its cross-section for each volume is 20 μm² per μm³ and ε is −3.0 + 8.4i for the polarisation that absorbs most. By 5 eV that cross-section has risen further, to 55. The sphere's plasmon needs ε₁ near −3.5 and a small ε₂.", "From 4.82 eV to 5.89 eV, ε₁ is negative for one polarisation and positive for another, and that is the widest of several such stretches. But to count as hyperbolic it has to be larger in size than ε₂ in both, and no such range is 0.05 eV wide. Within that stretch it comes nearest at 5.44 eV, where ε is 1.8 + 7.1i across c and −1.7 + 6.7i along c."]}, "run_times": {"this_property": ["r²SCAN single point with independent-particle optics (10 atoms, 256 k-points, 128-point k-mesh for the optics, 166 bands, k·p interpolation between the k-points): 2.6 min on 4 vCPUs (AMD EPYC)."]}}